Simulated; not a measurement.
{"formula": "K2Sc2PuS6", "space_group": "C2/m", "property": "magnetic ground state among collinear orders", "method": {"name": "r²SCAN+rVV10", "program": "dft", "known_error": "On compounds of Ce, Yb and the actinides in our tests, it told rightly whether a magnet has a net moment or is an antiferromagnet in 29 of 41, and gave moments to 30 of 43 that have no magnetic order."}, "notes": ["The moments are spins alone, and a site's is that within a sphere whose radius is about 0.4 of its atom's shortest bond.", "A label such as S1 counts that element's sites, in the structure's order.", "The values with spin–orbit coupling rest on a further run, with no atom moved and the spins started along c. All the others leave it out. A small change in an actinide's spin doesn't show that the coupling matters little.", "A partly filled 5f shell has several states in r²SCAN, and a calculation can end in one that is up to 0.1 eV per atom above the lowest, with another gap and another ranking of the magnetic orders.", "The moments on plutonium are the spins alone, without the orbital moment, which opposes the spin and is usually as large or larger. The real moments on plutonium, and their order, may be quite different, or they may vanish.", "r²SCAN puts the filled 5f levels of plutonium too high and the empty ones too low, so the real gap may be much wider than r²SCAN's."], "caution": "Some of these results are doubtful; see the notes after them.", "values": {"magnetic_order": "ferromagnetic", "kind_of_order_is_decided_in_this_method": false, "net_moment_μB_per_formula_unit": 4.0, "magnetisation_T": 0.17, "site_moments_μB": {"Pu": 3.96, "S1": -0.04, "S2": -0.04}, "with_spin_orbit": {"sizes_of_spin_moments_μB": {"Pu": 3.75}, "net_spin_moment_μB_per_formula_unit": 3.86}, "without_it_on_the_same_k_points": {"sizes_of_spin_moments_μB": {"Pu": 3.96}, "net_spin_moment_μB_per_formula_unit": 4.0}, "list_of_orders": [{"order": "spins opposed in all of the Pu–Pu pairs at 6.59 Å, half at 6.66 Å and none at 7.71 Å", "energy_meV_per_magnetic_atom": -2.9}, {"order": "spins opposed in all of the Pu–Pu pairs at 6.59 Å, half at 6.66 Å and all at 7.71 Å", "energy_meV_per_magnetic_atom": -2.5}, {"order": "spins opposed in none of the Pu–Pu pairs at 6.59 Å, none at 6.66 Å and all at 7.71 Å", "energy_meV_per_magnetic_atom": 0.0}, {"order": "parallel spins", "energy_meV_per_magnetic_atom": 0}]}, "structure": {"cell": {"a": 6.597, "b": 11.556, "c": 7.71, "beta": 106.75}, "sites": [["K", "4g", 0, 0.1657, 0], ["Sc", "4h", 0, 0.3331, 0.5], ["Pu", "2c", 0, 0, 0.5], ["S", "4i", 0.2778, 0, 0.3068], ["S", "8j", 0.2336, 0.1718, 0.6923]], "relaxed_in": "r²SCAN+rVV10", "starting_structure": "a calculated one from the Alexandria database"}, "ground_state": {"method": "r²SCAN+rVV10", "program": "dft", "energy_above_hull_meV_per_atom": 20}, "notes_on_the_results": {"notes": ["By their coarse meshes of k-points, the list's energies can be several meV off.", "The magnetic order is undecided, since the lowest states are too close to rank with confidence. One of them has opposed spins and no net moment, and the values are for another.", "This is the lowest state found from six collinear starts. The list's distances and energies, per Pu, are from rougher runs with fewer k-points, on the structure to which parallel spins first relaxed. With the two compared states relaxed and with the full k-points, the best other state lies 0.2 meV per Pu higher. The gap depends on the order: in r²SCAN+rVV10 and on the same k-points, another state, with opposed spins and no net moment, has a gap that is 0.16 eV wider. The list leaves out further states, from +0.2 up.", "Parallel spins gain 11.0 meV per Pu by a distortion that changes the crystal's symmetry, to which an opposed order led, and the comparison allows for that. Much of that gain may come from another filling of the f orbitals, and not from the atoms' moves.", "A distortion to a lower symmetry strains the crystal by up to 0.5% and shifts atoms by up to 0.01 Å, which is averaged out in the structure that is given."]}}